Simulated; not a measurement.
{"formula": "Y2AgTe", "space_group": "Cmcm", "property": "plasma frequency and Fermi velocity", "method": {"name": "r²SCAN+rVV10", "program": "The DFT code and BoltzTraP2 26.3.1", "known_error": "In our tests on 28 metals, its plasma frequencies missed the measured ones by 13% in the median and were mostly too high, most of all in the magnets Fe and FeSn, at 1.7 and 2.6 times the measured."}, "notes": ["BoltzTraP2 interpolated the bands from 1152 irreducible k-points. The sums over the Fermi surface are at 300 K, without spin–orbit coupling. The plasma frequency is Drude's, unscreened. All electrons are taken to have one mean free path λ, which isn't calculated. Correlations that make electrons heavier are left out."], "values": {"plasma_frequency_eV": 2.74, "rms_fermi_velocity_1e5_m_per_s": 3.77, "resistivity_times_mean_free_path_1e-16_ohm_m2": 25.8, "lowest_plasma_frequency_eV": 1.63, "highest_plasma_frequency_eV": 3.51, "resistivity_times_mean_free_path_along_best_axis_1e-16_ohm_m2": 16.2, "resistivity_times_mean_free_path_along_worst_axis_1e-16_ohm_m2": 68.0}, "structure": {"cell": {"a": 4.157, "b": 23.769, "c": 4.348}, "sites": [["Y", "4c", 0, 0.0639, 0.25], ["Y", "4c", 0, 0.3289, 0.25], ["Ag", "4c", 0, 0.4591, 0.25], ["Te", "4c", 0, 0.1951, 0.25]], "relaxed_in": "r²SCAN+rVV10", "starting_structure": "a calculated one from the Alexandria database"}, "ground_state": {"method": "r²SCAN+rVV10", "program": "dft", "energy_above_hull_meV_per_atom": 21, "magnetic_order": "none"}, "notes_on_the_results": {"notes": ["The plasma frequency is 3.51 eV along a, 2.75 along c and 1.63 along b, with a root mean square of 2.74. On their own k-mesh, these sums have 0.54 states per eV and atom at the Fermi level.", "The resistivity times λ is 16.2 × 10⁻¹⁶ Ω m² along a, 25.0 along c and 68.0 along b, with a harmonic mean of 25.8."]}, "run_times": {"this_property": ["r²SCAN+rVV10 single point with band energies, 7 runs (8 atoms, 200 k-points): from 9 s (bands at 85 k-points) to 32 s (bands at 1,152 k-points) on 16 vCPUs (AMD EPYC), summing to 2.1 min.", "BoltzTraP2, band interpolation and Boltzmann transport, 4 runs (8 atoms): from 4 s (7 bands, 85 irreducible k-points) to 9 s (8 bands, 1,152 irreducible k-points) on 4 vCPUs (AMD EPYC), summing to 22 s.", "Together these used 35 vCPU-minutes."]}}